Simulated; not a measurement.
{"fragment": "Si2Cl6", "formula": "Si2Cl6", "covered_by": "Ta*, 27 in the cell, or 17.7 a nm²", "face": "TaSi₂(10-12)", "about": "Part of a network of reactions for the thermal atomic layer deposition of TaSi2 on itself. The slab was cut from the crystal at rev-vdW-DF2's lattice (a = 4.800, c = 6.586 Å), and is 7.6 Å thick, with its lowest 52% of atoms held and Si outermost. In rev-vdW-DF2 it had the lowest surface energy of 24 endings of 6 low-index faces that aren't polar, each in its smallest cell, at chemical potentials midway between those of the film's equilibria with its two neighbouring solids. In rev-vdW-DF2's tests of this slab with Cl, CO and an adatom, a finer k-mesh than the energies' moved an energy of adsorption by up to 0.009 eV (0.6%), a wider cell (where the site was the same) by 0.01 eV (0.7%), and more held layers by 0.06 eV (3.8%), where the percentages are of those energies' mean size.", "method": "Plane-wave PAW DFT in our DFT code. rev-vdW-DF2 made the structures and vibrations, from starts that learned potentials proposed, and r²SCAN+rVV10, optB88-vdW and RPBE are single points on those structures. optB88-vdW is close kin to rev-vdW-DF2, so their agreement shows little. RPBE has no dispersion, so it binds large fragments too weakly, to the slab and to each other. A star marks what is adsorbed. Energies are electronic, with no zero-point energy unless they say so. PET-MAD ran with D3 dispersion. The slab is Ta27Si60, with its lowest 45 atoms held, in a cell of 1.53 nm² by 30 Å, with a dipole correction. Its k-mesh is 2×2 shifted for structures and 3×3 shifted for energies, which are extrapolated from a Gaussian smearing of 0.2 eV. Each energy had a search for lower electronic states. rev-vdW-DF2's also tested for a magnet, and the other methods have spin only where it found one. In a bond or a structure the slab's atoms are marked (s) and the layer's (l), and z is from the slab's highest atom under the layer alone. Atoms count as bonded within 1.22 times the sum of their covalent radii plus 0.1 Å, and hollows of different stacking aren't told apart. The layer serves as the surface. Its atoms stay near their places in the lowest arrangement found in which all touch the slab, and none of the slab's moves by over about 1.8 Å. Each energy is taken against that layer alone. Whatever the equation names is added to the whole layer. Whether such a layer would form, or last at a process's temperature, isn't tested here.", "the_layer_alone_in_rev-vdW-DF2": {"copies_by_their_bonds": {"Ta to 1 Si": 9, "Ta to 3 Si and 1 Ta": 4, "Ta to 3 Si and 2 Ta": 3, "Ta to 2 Si and 1 Ta": 3, "Ta to 4 Si and 3 Ta": 3, "Ta to 5 Si and 2 Ta": 3, "Ta to 2 Si": 2}, "contacts_of_bonding_length_between_copies": {"Ta–Ta": 88}, "it_rebuilds_the_face": "It moves atoms of the slab by up to about 1.7 Å."}, "known_errors": ["Against 9 binding energies of H, O and small molecules on Ru, Rh and Ir, derived from measurements, the mean absolute error was 0.33 eV (29% of the mean size) in rev-vdW-DF2, 0.49 (43%) in r²SCAN+rVV10, 0.33 (29%) in optB88-vdW and 0.29 (25%) in RPBE. In rev-vdW-DF2, all of them were too strong. RPBE's error is mostly that of NH₃ and two alkanes, which it binds too weakly or not at all. In rev-vdW-DF2, 7 differences between them of over 0.2 eV (0.61 on average) were 25% off, and 100% had the right sign. So rev-vdW-DF2 missed our pass mark (0.2 eV and 25%, with differences under 50% off and 85% right in sign). Trends between faces are barely tested. No measured case had a halogen, a precursor or a large ligand, or was on Mo or a compound.", "That check is of clean faces. Among spectators only two values were checked, water's binding among O on Ru and CO's barrier to burning among O on Rh (with 0.44 of a layer, against the measured 0.5), and the mean absolute error was 0.18 eV (20% of the mean size) in rev-vdW-DF2, 0.33 (37%) in r²SCAN+rVV10, 0.18 (21%) in optB88-vdW and 0.27 (30%) in RPBE. These are too few for a pass.", "A lower arrangement may exist. A fragment that is no step's reactant has seldom had such a start.", "Of 161 random states and tops on covered faces, a search twice as long from another seed found one lower by over 0.1 eV for 29 (18%), by 1.12 eV at most, and only a higher one for 25. It found one for 1 of the 2 that had none.", "In 14 random cases with no spin in the narrower cells, VASP's r²SCAN+rVV10 gave the saddles' heights over their two ends within 0.008 eV of this program's on average (1.0% of their mean size), and 0.04 eV at worst."], "search": "The learned potential PET-MAD relaxed 112 starts, and then 96 changes to the lowest. The starts brought the free molecule down onto the layer, so a lower form may lie behind a barrier. Another learned potential relaxed the lowest again, with more starts. DFT relaxed 5 of the proposed structures.", "outcome": "No minimum was found in which it and the layer both stay whole. In rev-vdW-DF2 the lowest of the starts that broke gave Si2* + 6 Cl*.", "run_times": ["a search for a fragment's layers with the learned potential PET-MAD (117 atoms): 2,686 s on 16 vCPUs (AMD EPYC).", "anneals by molecular dynamics, and relaxations with a learned potential, and not DFT (114 atoms): 105 s on one shared H100.", "relaxations with a learned potential, and not DFT, 2 runs (114 to 122 atoms): 2 to 27 s each on one shared H100.", "rev-vdW-DF2 relaxation of a slab in our DFT code, 9 runs (114 to 122 atoms): 230 to 2,933 s each on 16 vCPUs (AMD EPYC, Intel Xeon).", "rev-vdW-DF2 single point on a slab in our DFT code, with a search for lower electronic states, 2 runs (114 atoms): 63 to 702 s each on 16 vCPUs (AMD EPYC).", "a search for a fragment's poses with the learned potential PET-MAD (122 atoms): 2,621 s on 16 vCPUs (Intel Xeon).", "a run of our DFT code that needed more memory (114 atoms): 267 s on 16 vCPUs (Intel Xeon).", "rev-vdW-DF2 single point on a slab in our DFT code, with a search for lower electronic states (114 atoms): 355 s on 32 vCPUs (AMD EPYC).", "r²SCAN+rVV10 single point on a slab in our DFT code, with a search for lower electronic states (114 atoms): 875 s on 16 vCPUs (Intel Xeon).", "optB88-vdW single point on a slab in our DFT code, with a search for lower electronic states (114 atoms): 319 s on 16 vCPUs (Intel Xeon).", "RPBE single point on a slab in our DFT code, with a search for lower electronic states (114 atoms): 110 s on 16 vCPUs (AMD EPYC)."]}